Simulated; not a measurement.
{"formula": "Zn8Se7S", "space_group": "F-43m", "property": "point defect", "of": {"defect": "Se vacancy", "site": ["Se", "4a", 0, 0, 0]}, "method": {"name": "r²SCAN supercell at one k-point, searched from several starting structures in PBEsol, corrected for its size, and set against HSE06's band edges, with the energies of the states that are stable or nearly so from a larger supercell of 128 atoms", "program": "VASP 6.6.1, with our DFT code for the band edges and the permittivity, and pydefect 0.10.1 for the correction", "known_error": "Seven anion vacancies' levels were 0.6 eV from measured ones on average; formation energies were 0.5 eV off for Schottky and Frenkel pairs, nearly all in halides, and a like calculation of neutral oxygen vacancies was 0.8 eV off; those tests had no larger supercell."}, "notes": ["An element's sites are numbered in the order in which the structure lists them. HSE06 often makes so wide a gap too narrow, by a few tenths of an eV or, in the widest, by over 2 eV, so levels may lie further from one edge or both than is given, and one just inside the true gap may be missed. The edges' error also passes into the formation energies of charged states, and of those with a shallow or localised carrier.", "The remaining notes are on the crystal's structure and ground state.", "The gap in r²SCAN is typically 20 to 30% too narrow, by our tests."], "caution": "Some of these results are doubtful; see the notes after them.", "structure": {"cell": {"a": 11.264}, "sites": [["Zn", "16e", 0.1252, 0.1252, 0.1252], ["Zn", "16e", 0.6216, 0.6216, 0.6216], ["Se", "4a", 0, 0, 0], ["Se", "24g", 0.5006, 0.25, 0.25], ["S", "4b", 0.5, 0.5, 0.5]], "relaxed_in": "r²SCAN", "starting_structure": "an ordered model of a disordered alloy, made by putting other elements into a structure from the Materials Project or the Crystallography Open Database and relaxing it with the learned potential PET-OMat"}, "values": {"host_band_gap_eV": 2.47, "stable_charges": [2, 0], "further_charges_may_be_stable": true, "transition_levels": [{"charges": "+2/0", "above_valence_band_eV": 1.39, "below_conduction_band_eV": 1.08}], "formation_energy_with_fermi_level_at_valence_band_top_eV": {"+2": -0.62, "0": 2.16}, "formation_energy_with_fermi_level_in_mid_gap_eV": 1.85, "growth_for_these_energies": {"favours_the_defect": "most", "chemical_potentials_from_elements_at_0_K_eV": {"Se": -1.7}, "in_equilibrium_with": ["elemental Zn", "solid ZnS from the Materials Project"]}, "opposite_growth": {"chemical_potentials_from_elements_at_0_K_eV": {"Se": 0.0}, "in_equilibrium_with": ["elemental Se"], "adds_to_formation_energy_eV": 1.7}}, "ground_state": {"method": "r²SCAN", "program": "our DFT code", "energy_above_hull_meV_per_atom": 5, "magnetic_order": "none"}, "notes_on_the_results": {"notes": ["Charges from +2 to 0 were calculated, in a supercell of 64 atoms whose images lie 11.3 Å apart. There, at one mean-value k-point, away from Γ, VASP relaxed 14 defect structures with PBEsol, and then, with r²SCAN, the best at each charge that the defect held. A relaxation stops, often at its first step in the second functional, once it is predicted to gain under 4 meV more in the first or 8 meV in the second, and that gain is counted. One that runs out of steps may have up to 50 meV left. The size correction (after Kumagai and Oba) uses a static permittivity of 9.4. Each of two sites of Se had its own search through the charges. The numbers here are for the site Se1, on which the defect costs least in r²SCAN, to within 0.1 eV, in mid-gap.", "Aligned by the mean electrostatic potential, HSE06's valence-band top lies 0.34 eV below r²SCAN's, and its conduction-band bottom 0.22 eV above r²SCAN's, whose gap is 1.91 eV with the supercell's settings. Unless it is said below, a deep level stays put while those edges move, so its depth changes by that edge's shift.", "With r²SCAN, VASP also relaxed the states that are stable or nearly so in a larger supercell, of 128 atoms whose images lie 15.9 Å apart, and corrected them likewise. That changed their energies by 0.00 eV at +2 and +0.04 eV at 0. The results include those changes, while the structures and any other state's energy are the first cell's. Counting from the valence-band top, the first cell alone gave (+2/0) at 1.37 eV.", "The level (+2/0) takes more than one electron at once (negative U), and there the charge +1 lies 0.99 eV higher by a hydrogen-like estimate.", "At a charge of +2, its 4 nearest Zn (at first 2.44 Å away) move about 0.55 Å outwards. At a charge of 0, its 4 nearest Zn (at first 2.44 Å away) move by up to 0.6 Å outwards and 0.6 Å inwards.", "These energies put the crystal 5 meV per atom above its competing phases of other formulas, which is within the functional's error, so it is taken as level with them, which narrows the chemical potentials' range or fixes them.", "No run was made at a negative charge, since the search stops where PBEsol shows no level of the defect's own for more electrons, so such a state isn't ruled out.", "The levels on the other site are only for information, and are from r²SCAN's energies in the first supercell, counted from HSE06's valence-band top. On Se2 it costs 0.12 eV more in mid-gap, and has (+2/0) at 1.35 eV.", "A separate search, for the crystal's doping limits, found this defect lower in the first supercell, with a formation energy at the valence-band top of 6.81 eV at a charge of −2, though perhaps on another site. So a stable charge or a level may be missing or wrong here.", "With the Fermi level less than 0.31 eV above the valence-band top its energy is below zero, so it would form until it had pushed the Fermi level back."]}, "run_times": {"this_property": ["Our DFT code, r²SCAN single point (16 atoms, 3×3×3 k-mesh): 11 s on 4 vCPUs (AMD EPYC).", "Our DFT code, HSE06 single point with band energies (16 atoms, 3×3×3 k-mesh, bands at 1 k-point): 40 s on 16 vCPUs (AMD EPYC).", "Our DFT code, r²SCAN single point with band energies (16 atoms, 4×4×4 k-mesh, bands at 4 k-points): 17 s on 4 vCPUs (AMD EPYC).", "Our DFT code, r²SCAN DFPT Γ-point phonons, permittivity and Born charges with their ground state (16 atoms, 4×4×4 k-mesh, further k-points of its own for the field's response): 63 s on 16 vCPUs (AMD EPYC).", "pydefect, finite-size charge corrections, 12 runs: 2 to 3 s each on 4 vCPUs (AMD EPYC), summing to 30 s.", "Its runs, timed or not, include those on the perfect crystal, and any on an element, but not those behind its hull of competing phases."]}}